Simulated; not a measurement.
{"formula": "Mg(OH)2", "space_group": "P-3m1", "property": "the optical frequencies, with the atoms that move in each", "method": {"name": "lattice dynamics at Γ, starting from the crystal as relaxed in BLYP", "program": "our DFT code", "run_in": "BLYP", "as_run": ["Our DFT code calculated the vibrations at Γ by perturbation theory in BLYP, for the relaxed crystal."], "in_general": "The harmonic frequencies at the zone centre of the primitive cell are calculated in the ground state's own method and magnetic order, for a metal or an insulator. They leave out the longitudinal shift, anharmonicity and the rest of the zone, so they can't show that a crystal is stable. Against 15 or more crystals' measurements, r²SCAN's and HSE06's highest frequency was typically 2 or 3% off, more if soft. Our DFT code gives the force constants, or VASP the forces on displaced atoms, from which our own scripts take them. The scripts impose the crystal's symmetry and the acoustic sum rule, and find the modes."}, "notes": ["Our DFT code calculated the vibrations at Γ by perturbation theory in BLYP, for the relaxed crystal."], "structure": {"cell": {"a": 3.209, "c": 5.099}, "sites": [["Mg", "1a", 0, 0, 0], ["O", "2d", "1/3", "2/3", 0.2041], ["H", "2d", "1/3", "2/3", 0.3935]], "relaxed_in": "BLYP", "starting_structure": "a measured one from the Crystallography Open Database"}, "values": {"lowest_optical_vibration_at_Γ_in_cm⁻¹": 257, "highest_vibration_at_Γ_without_the_longitudinal_shift_in_cm⁻¹": 3735}, "notes_on_the_results": {"notes": ["Optical vibrations at Γ in cm⁻¹, each with the element that has the largest share of its kinetic energy: 257 (×2, 99% O), 333 (×2, 58% Mg), 429 (94% O), 450 (×2, 92% H), 474 (58% Mg), 678 (×2, 99% H), 3714 (94% H), 3735 (94% H). In a polar crystal these are the transverse frequencies.", "Each element's frequency in cm⁻¹, if one of its atoms moved in every primitive cell, all in step, with the other atoms held, as a root mean square over sites and directions: Mg 295, O 595 and H 2139. That leaves out the forces between an atom and its own copies, the nearest 3.2 Å away, so an atom that moved alone could be far faster. The root mean square of all the frequencies at Γ, with the three acoustic ones as zero, is 1410 cm⁻¹."]}, "run_times": {"this_calculation": ["Our DFT code, BLYP DFPT Γ-point phonons with their ground state (5 atoms, 240 k-points): 10 s on 4 vCPUs (Intel Xeon)."]}}